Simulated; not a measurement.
{"material": "amorphous Ga₃₀Ge₁₄As₆Te₅₀", "nominal_atomic_percent": {"As": 6.0, "Ga": 30.0, "Ge": 14.0, "Te": 50.0}, "how_its_cells_were_made": "A learned potential (a NEP) cooled 6 melts of about 100 atoms (starting temperature 1200 K) at 0.7 K/ps, under 0.3 GPa, and another, PET-MAD, annealed them. VASP, in r²SCAN+rVV10 without spin, then relaxed each glass's atoms and volume at 0 K. The melts were cooled under a load, which was chosen to bring six trial glasses near their measured densities. So fast a quench leaves more disorder than a real glass has, and the composition may really crystallise or unmix.", "cell": "Number 4 of 6. One cell's values scatter about the glass's.", "atoms_in_the_cell": {"As": 6, "Ga": 30, "Ge": 14, "Te": 50}, "structure": {"method": "A learned potential's quench, last relaxed in r²SCAN+rVV10 by our DFT code.", "cubic_cell_side_angstrom": 14.68, "positions_angstrom": {"As": [[8.49, 4.83, 8.45], [14.0, 11.56, 13.76], [12.89, 11.47, 9.64], [12.05, 6.12, 11.15], [13.36, 7.4, 9.57], [7.51, 0.43, 11.85]], "Ga": [[12.4, 6.59, 2.92], [1.63, 8.39, 6.97], [12.52, 2.27, 3.57], [10.11, 8.81, 0.24], [7.07, 1.02, 14.18], [10.1, 7.61, 11.07], [12.94, 10.34, 1.0], [4.9, 12.89, 13.39], [1.04, 11.67, 0.82], [8.56, 7.49, 3.65], [3.94, 1.03, 6.55], [3.24, 3.92, 12.05], [13.27, 2.01, 11.77], [0.51, 5.8, 9.63], [3.74, 0.17, 10.02], [7.57, 2.9, 7.28], [4.12, 9.1, 0.03], [9.33, 3.89, 13.21], [14.31, 5.07, 5.87], [1.03, 1.39, 0.62], [9.4, 1.28, 1.89], [10.69, 10.78, 8.8], [5.53, 9.08, 5.8], [3.22, 5.46, 1.11], [3.41, 11.69, 6.71], [9.79, 14.24, 11.48], [8.98, 12.45, 0.32], [1.81, 2.34, 3.69], [4.01, 6.71, 12.01], [14.23, 9.56, 10.37]], "Ge": [[9.85, 2.91, 9.48], [7.0, 5.83, 4.63], [11.95, 12.67, 4.45], [6.92, 12.6, 5.72], [1.85, 12.08, 8.62], [11.84, 4.37, 9.41], [14.27, 11.56, 7.62], [11.85, 7.91, 7.47], [11.28, 1.13, 0.28], [8.52, 13.53, 7.56], [7.19, 4.55, 10.47], [8.37, 2.59, 11.41], [3.18, 1.52, 11.99], [5.8, 8.21, 1.76]], "Te": [[3.07, 9.52, 5.05], [10.03, 11.61, 6.28], [11.92, 0.44, 10.25], [8.17, 6.22, 12.32], [13.61, 13.68, 6.22], [14.02, 9.33, 6.15], [5.95, 10.93, 7.64], [3.7, 11.6, 0.79], [11.8, 5.2, 6.88], [10.42, 9.74, 12.54], [6.99, 9.71, 3.64], [2.11, 9.35, 9.32], [0.75, 0.61, 12.77], [10.89, 8.12, 4.46], [1.8, 5.71, 7.33], [4.63, 5.03, 9.98], [4.39, 13.55, 5.05], [14.4, 2.45, 5.39], [10.32, 10.83, 1.92], [1.1, 3.88, 1.53], [5.09, 8.97, 12.31], [9.26, 8.49, 8.79], [4.67, 6.26, 3.26], [12.52, 7.67, 0.5], [10.54, 0.57, 4.17], [4.41, 0.76, 14.21], [2.08, 7.76, 0.88], [14.21, 3.25, 9.57], [5.86, 1.11, 8.38], [7.95, 3.24, 0.72], [8.21, 7.09, 1.04], [9.8, 1.29, 7.4], [6.1, 6.78, 6.85], [7.66, 3.36, 4.74], [12.0, 3.39, 13.71], [7.5, 14.17, 1.68], [4.91, 4.89, 13.9], [13.4, 0.52, 1.68], [11.05, 13.49, 13.66], [1.93, 0.51, 8.18], [11.17, 4.28, 2.69], [0.57, 9.55, 12.73], [3.84, 3.13, 5.0], [8.78, 12.31, 9.97], [2.12, 0.0, 2.53], [14.59, 10.91, 2.96], [1.45, 5.88, 12.12], [7.21, 11.6, 13.34], [3.97, 12.46, 10.98], [0.12, 6.57, 3.84]]}}, "density": {"method": "The volume that VASP's r²SCAN+rVV10 gave after the learned potential's quench.", "known_error": "It was about 4% under the measured density in 32 chalcogenide glasses and films.", "g_per_cm3": 5.22}, "thermal_conductivity": {"method": "Calculated by the harmonic theory of Allen and Feldman, in r²SCAN+rVV10 without spin, by our plane-wave PAW DFT code. That relaxed the cell's atoms again at its volume, to 0.003 eV/Å, and found its force constants by perturbation theory, at 420 eV and Γ. They were interpolated to 4×4×4 wavevectors. The long-ranged forces of the Born charges are left out in this cell, where the filled and empty levels at that k-point, which may be a defect's, lie within 0.5 eV, and the levels there are smeared by 0.05 eV. A mode's diffusivity sums its couplings to the others by the heat flux, and we gave that sum's delta function a Gaussian's standard deviation of 0.38 meV, which is four spacings of the lower half of the modes. The modes have Bose–Einstein statistics, and the structure is frozen at every temperature. Anharmonicity, the long free paths of sound waves, any electrons' heat and a film's interfaces are left out.", "known_error": "It usually reads low, and it failed its check on changes. For about 35 chalcogenide glasses and films at room temperature, it gave a median of about 0.75 of the measured value, and 0.6 to 1.15 for eight in ten. Most bulk selenides read about 0.7, as did Ge₂Sb₂Te₅, the best-measured film, while one laboratory's films and two Te-rich glasses mostly read high. It followed the changes among bulk Ge–Ga–Se glasses, but among like tellurides it did worse than assuming none. Other temperatures are unchecked, and many such glasses soften or crystallise below 600 K.", "at_300_k_w_per_m_k": 0.15, "along_x_y_and_z_at_300_k_w_per_m_k": [0.16, 0.146, 0.145], "by_temperature_w_per_m_k": {"100 K": 0.138, "150 K": 0.145, "200 K": 0.148, "250 K": 0.149, "300 K": 0.15, "400 K": 0.151, "500 K": 0.151, "600 K": 0.152}}, "run_times": ["r²SCAN+rVV10 relaxation, perturbation theory and Allen–Feldman sums in our DFT code (100 atoms): 4,471 s on 16 vCPUs (AMD EPYC)."]}